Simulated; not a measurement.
{"formula": "ScZrPd3", "space_group": "C2/m", "property": "electric field gradients and quadrupole couplings", "method": {"name": "r²SCAN", "program": "our DFT code", "known_error": "In our tests on 74 crystals, 83 quadrupole couplings of various elements lay typically 10% from the measured ones, and within 25% four times in five, though small ones can be far off."}, "notes": ["The gradients are for atoms at rest. Vzz is the tensor's principal value of largest size. A coupling is the size of eQVzz/h, for the isotope's tabulated quadrupole moment Q (Stone, IAEA, INDC(NDS)-0833, 2021). A site's number counts its element's sites in the structure's order."], "caution": "Some of these results are doubtful; see the notes after them.", "values": {"sites": {"Sc": {"Vzz_1e21_V_per_m2": 1.26, "asymmetry": 0.07, "Vzz_axis": "along a (towards a neighbouring Pd)", "isotope": "45Sc", "quadrupole_coupling_size_MHz": 6.69, "highest_NQR_line_MHz": 1.43}, "Zr": {"Vzz_1e21_V_per_m2": 3.22, "asymmetry": 0.18, "isotope": "91Zr", "quadrupole_coupling_size_MHz": 13.7, "highest_NQR_line_MHz": 4.09}, "Pd1": {"Vzz_1e21_V_per_m2": -3.46, "asymmetry": 0.71, "isotope": "105Pd", "quadrupole_coupling_size_MHz": 55.3, "highest_NQR_line_MHz": 15.4}, "Pd2": {"Vzz_1e21_V_per_m2": -15.2, "asymmetry": 0.22, "isotope": "105Pd", "quadrupole_coupling_size_MHz": 242, "highest_NQR_line_MHz": 71.9}, "Pd3": {"Vzz_1e21_V_per_m2": -3.64, "asymmetry": 0.48, "isotope": "105Pd", "quadrupole_coupling_size_MHz": 58.1, "highest_NQR_line_MHz": 16.7}}}, "structure": {"cell": {"a": 9.612, "b": 3.933, "c": 9.188, "beta": 92.9}, "sites": [["Sc", "4i", 0.1431, 0, 0.0753], ["Zr", "4i", 0.3546, 0, 0.4205], ["Pd", "4i", 0.054, 0, 0.3585], ["Pd", "4i", 0.2529, 0, 0.7525], ["Pd", "4i", 0.4412, 0, 0.1389]], "relaxed_in": "r²SCAN", "starting_structure": "a calculated one from the Alexandria database"}, "ground_state": {"method": "r²SCAN", "program": "our DFT code", "energy_above_hull_meV_per_atom": 76, "magnetic_order": "none"}, "notes_on_the_results": {"notes": ["The gradient at Pd1, Pd2 and Pd3 is what is left of large parts that cancel. In our repeats of gradients over 0.3 × 10²¹ V/m² that passed our other checks, our DFT code's and VASP's sizes differed by over a quarter at 3 of 36 sites of Pd and 12 of 55 of Pt.", "At Zr, Pd1, Pd2 and Pd3, a coarser mesh of k-points may change the gradient by up to a quarter, or by 0.04 × 10²¹ V/m² where it is small."]}, "run_times": {"this_property": ["Our DFT code, r²SCAN single point with electric field gradients, 2 runs (10 atoms): 32 s (1,176 k-points) and 64 s (2,430 k-points) on 16 vCPUs (Intel Xeon)."]}}